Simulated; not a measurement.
{"property": "core-level binding energies and their shifts (XPS)", "surface": "β-Si₃N₄(0001) with 6.0 OH and 6.0 NH per nm²", "species": "MoF6 (molybdenum hexafluoride), adsorbed whole. Its Mo is bonded to 1 O of the surface. It accepts 4 hydrogen bonds. Within the slab 1 O–H bond opened and 1 N–H bond formed.", "structure_from": "r²SCAN+rVV10 in our DFT code relaxed it, after a search with a learned potential. It's the lowest structure found in which the adsorbate stays whole, and its reactions, which may lead lower, weren't searched for. In that functional it lies at -0.77 eV from the clean slab and the free adsorbate.", "series": ["Core levels after adsorption of compounds of Mo on β-Si₃N₄(0001) with 6.0 OH and 6.0 NH per nm², changing the ligands", "Core levels after adsorption of the compounds MF6 on β-Si₃N₄(0001) with 6.0 OH and 6.0 NH per nm², changing the central atom M", "Core levels after adsorption of MoF6 on β-Si₃N₄(0001), changing how the surface is ended"], "slab": "The slab was cut from the bulk crystal, with five atomic planes. Its lowest layers are held at the bulk's places, and their cut bonds are capped with H. Its top was annealed with the learned potential PET-MAD-S 1.6, and r²SCAN+rVV10 then chose among several forms. Here its cell has 45 Si, 60 N, 36 H, 9 O, Mo and 6 F in all, on 1.50 nm², which makes 0.67 of the added species per nm². The crystal's own narrow channels run straight through the slab, to its held back. Its lowest empty level lies at its back. The clean face is metastable, as a rearranged form of a slab of 150 atoms lies about 5.2 eV lower in r²SCAN+rVV10.", "definition": "A binding energy is the energy that takes one electron out of that atom's core shell, with the other electrons relaxed and the nuclei held, as in the main line of an X-ray photoelectron spectrum (XPS). It counts from the clean face's vacuum level, with the substrate's own lines held where they are on the clean face, as spectra are aligned in practice. A measured spectrum counts from the sample's Fermi level, and so lies several eV lower, so it's the distances between the lines here, the substrate's included, that compare with one. A shift is this line less the other, so that a positive one is a higher binding energy. Its initial-state part is the change in the depth of the shell's Kohn–Sham level without a hole, and its final-state part is the rest, which is negative where the hole is better screened. Satellites, multiplets and vibrations are left out.", "method": "Plane-wave PAW DFT in VASP 6.6.1, in r²SCAN, HSE06 and PBEsol, all on that one structure, with a cutoff of 450 eV, real-space projectors, Gaussian smearing of 0.05 eV, the Γ point, and the Coulomb kernel cut off across the vacuum. The PAW files are Si_GW, N_GW, H, O, Mo_sv and F. Each energy is the difference of two self-consistent total energies, with and without the hole (ΔSCF). The hole is spherical and has no spin, and the rest of the core is frozen. The runs have no spin. The electron leaves the slab. Our own classical correction turns the thin slab, with a hole in every cell, into a thick solid with one hole. It treats the hole as a charge in a layered dielectric (after Komsa and Pasquarello, Phys. Rev. Lett. 110, 095505, 2013), whose permittivity is the slab's own answer to a field in r²SCAN. With a hole the bands' fillings are held, with few or no empty bands, so VASP's warnings of too few bands and of their order are expected. The energy is minimised until a step gains under 3 meV, or for at most 16 steps (twice, if those still gain over 30), in PBEsol from the ground state's orbitals, and then in each other functional from the last one's. That aims at the state which grows out of the ground state, though where the hole pulls an empty level down, electrons can drift into it. Charges are Bader's, from critic2, and count the hole's own. They're only a rough guide to a shift, since a hole makes its atom's basin swell, and the border between two atoms of one element moves easily. So a species' gain of Bader electrons overstates what the hole draws from the slab, most of all where its atom is bonded to the surface. A bond here is a distance within about 0.4 Å of the sum of two covalent radii.", "scale": "", "known_errors": "Our lab check was on OH, water and small molecules on oxides, half of them on TiO₂. r²SCAN missed 14 measured shifts between two lines of one element in one sample by 0.30 eV on average, or 11% of their mean size (HSE06 by 0.31 eV and PBEsol by 0.29 eV), and by 1.1 at most, and had the right sign in 14 of the 14 of 0.2 eV or more. It missed 4 distances between lines of unlike elements by 0.34 eV on average, or 0.16% (HSE06 by 0.26 eV and PBEsol by 0.53 eV), and by 0.5 at most. That met our own marks. It had no case like this one, with such a species on this sort of substrate, so these values' errors may be larger. A transition metal's own line in a compound is less sure: r²SCAN missed 6 measured shifts of Ti, Cr, Fe and Co between gases by 0.45 eV on average, or 18% (HSE06 by 0.30 eV). The scale of Mo is set in a metallic crystal, and carries over to other materials less well. On such scales r²SCAN's binding energies of gases were off from measurements by -0.1 to +0.1 eV for Sn, -1.2 to -0.3 eV for Ti, -1.1 to -0.3 eV for Cr, +0.3 to +0.4 eV for Fe and +0.2 to +0.9 eV for Co (at most 0.3%), and no other element was tested. A distance between such a line and another element's has that error too, and shifts between like compounds should be surer. On the molecules by which we chose the PAW files, r²SCAN's shifts differed on average from those of all-electron PySCF, whose whole core relaxes, by 0.17 eV for Mo (3%; 4 molecules; 0.04 eV in the final-state part alone), 0.03 eV for F (3%; 8 molecules; 0.01 eV in the final-state part alone), 0.03 eV for O (2%; 8 molecules; 0.05 eV in the final-state part alone), 0.04 eV for N (1%; 8 molecules; 0.02 eV in the final-state part alone) and 0.18 eV for Si (7%; 6 molecules; 0.11 eV in the final-state part alone). In tests on a few insulators and semiconductors, a line moved by 0.03 eV on average and 0.16 at most with the holes twice as far apart, at the same coverage (21 holes, in PBEsol); by 0.03 eV on average and 0.10 at most with a thicker slab (9 holes, in PBEsol); by 0.01 eV on average and 0.08 at most with a finer k-mesh (15 holes, in PBEsol); by 0.03 eV on average and 0.13 at most with a cutoff of 600 eV and exact projectors (9 holes, in r²SCAN). Between our thin slabs of one compound, the distance of the substrate's own lines from each other varies by up to about 0.4 eV (0.7 in SrTiO₃). No shift of a surface species from a free molecule was checked against measurements, and such a one also has the error of the face's vacuum level. The lines are for this coverage, and include the field of the species in the other cells. In three PBEsol tests outside metals, a quarter of the coverage moved a line by 0.14 to 0.37 eV, or 14 to 27% of the species' change to the vacuum level. A line also depends on its structure: bonds 0.02 Å shorter moved one molecule's Hf 4f by 0.22 eV.", "substrate": {"about": "Its own lines are of a hole on one atom near the clean slab's middle, which is only 4 Å under its outermost atoms, moved by their initial-state shifts to the mean of that element's atoms there.", "binding_energy_eV": {"Si 2p3/2": {"r²SCAN": 107.09, "HSE06": 107.14, "PBEsol": 106.93}, "N 1s": {"r²SCAN": 402.82, "HSE06": 402.9, "PBEsol": 402.92}}, "standard_deviation_of_those_atoms'_levels_in_r²SCAN_eV": {"Si": 0.03, "N": 0.1}, "electronic_permittivity_in_the_slab's_middle_in_r²SCAN": 4.1, "change_of_the_vacuum_level_from_the_clean_face's_in_r²SCAN_eV": -0.12}, "lines": [{"line": "Mo 3d5/2", "atom": "Mo1", "which_is": "Mo in MoF6, bonded to 6 F, and to O of the surface", "atoms_like_it_with_itself": 1, "bond_lengths_ang": {"F": [1.83, 1.85, 1.9, 1.9, 1.93, 2.02], "surface O": [1.89]}, "height_over_the_clean_face's_outermost_heavy_atom_ang": 1.8, "binding_energy_eV": {"r²SCAN": null, "HSE06": null, "PBEsol": null}}, {"line": "F 1s", "atom": "F2", "which_is": "F in MoF6, bonded to Mo", "atoms_like_it_with_itself": 5, "bond_lengths_ang": {"Mo": [1.9]}, "height_over_the_clean_face's_outermost_heavy_atom_ang": 1.8, "rerun": "So r²SCAN and HSE06 were run again from r²SCAN's own ground state, which stops sooner, with less of that transfer, and those are the values here. Where a transfer is real, the first value may be the better one. PBEsol's correction for the images takes the new dipole too. At first r²SCAN gave 690.32 eV.", "doubt": "Its energy was slow to settle, probably as electrons drifted into a level that the hole pulls down. So every functional's value may include some or all of that transfer, and a measured line may be split, or lie higher. ", "binding_energy_eV": {"r²SCAN": 690.61, "HSE06": 690.68, "PBEsol": 690.51}, "shifts": [{"from": "free MoF6's F bonded to Mo", "eV": {"r²SCAN": -2.53, "HSE06": -2.53, "PBEsol": -2.59}, "initial-state_part_in_r²SCAN_eV": -1.12, "final-state_part_in_r²SCAN_eV": -1.41}], "in_r²SCAN": {"bader_charge_without_and_with_the_hole_e": [-0.59, 0.03], "species'_gain_of_bader_electrons_with_the_hole": 0.33, "range_of_the_like_atoms'_initial-state_shifts_from_this_one_eV": [-0.57, 0.07], "correction_for_the_hole's_images_already_included_eV": 2.22}}, {"line": "F 1s", "atom": "F3", "which_is": "F in MoF6, bonded to Mo", "atoms_like_it_with_itself": 1, "bond_lengths_ang": {"Mo": [1.83]}, "height_over_the_clean_face's_outermost_heavy_atom_ang": 3.3, "binding_energy_eV": {"r²SCAN": null, "HSE06": null, "PBEsol": null}}, {"line": "O 1s", "atom": "O4", "which_is": "surface O bonded to Si, and to Mo of the species", "atoms_like_it_with_itself": 1, "bond_lengths_ang": {"Si": [1.66], "species Mo": [1.89]}, "hydrogen_bonds": ["accepted from N, 2.25 Å from the H", "accepted from N, 1.93 Å from the H"], "height_over_the_clean_face's_outermost_heavy_atom_ang": -0.1, "rerun": "So r²SCAN and HSE06 were run again from r²SCAN's own ground state, which stops sooner, with less of that transfer, and those are the values here. Where a transfer is real, the first value may be the better one. PBEsol's correction for the images takes the new dipole too. At first r²SCAN gave 537.32 eV.", "doubt": "Its energy was slow to settle, probably as electrons drifted into a level that the hole pulls down. So every functional's value may include some or all of that transfer, and a measured line may be split, or lie higher. ", "binding_energy_eV": {"r²SCAN": 537.57, "HSE06": 537.66, "PBEsol": 537.55}, "in_r²SCAN": {"bader_charge_without_and_with_the_hole_e": [-1.31, -0.82], "correction_for_the_hole's_images_already_included_eV": 2.15}}, {"line": "N 1s", "atom": "N5", "which_is": "surface N bonded to 2 H and 2 Si", "atoms_like_it_with_itself": 1, "bond_lengths_ang": {"H": [1.03, 1.03], "Si": [1.83, 1.84]}, "hydrogen_bonds": ["donated to O, 2.06 Å from the H", "donated to O, 1.93 Å from the H"], "height_over_the_clean_face's_outermost_heavy_atom_ang": -1.3, "binding_energy_eV": {"r²SCAN": 405.89, "HSE06": 406.01, "PBEsol": 405.77}, "shifts": [{"from": "the substrate's own line", "eV": {"r²SCAN": 3.07, "HSE06": 3.11, "PBEsol": 2.85}, "initial-state_part_in_r²SCAN_eV": 2.39, "final-state_part_in_r²SCAN_eV": 0.68}], "in_r²SCAN": {"bader_charge_without_and_with_the_hole_e": [-1.77, -1.52], "correction_for_the_hole's_images_already_included_eV": 1.97}}], "agreement_of_the_functionals": {"shifts_whose_sign_they_agree_on": 2, "shifts_whose_sign_they_disagree_on": 0, "their_mean_span": "0.16 eV, or 6% of the shifts' mean size"}, "clean_face's_top_atoms'_binding_energies_in_r²SCAN_eV": ["O bonded to H and Si, 0.0 Å deep: 537.84", "N bonded to H and 2 Si, 1.4 Å deep: 403.61", "N bonded to 3 Si, 1.2 Å deep: 402.98", "N bonded to 3 Si, 2.8 Å deep: 403.04"], "structure": {"about": "In Å, with z along the outward normal. The atoms with lines are numbered, and the rest of the species and the slab's nearest atoms follow.", "cell_ang": [[13.158, 0.0, 0.0], [-6.579, 11.395, 0.0], [0.0, 0.0, 22.0]], "atoms": ["Mo1 0.00 0.00 0.00", "F2 0.82 1.71 0.06", "F3 -1.00 -0.25 1.52", "O4 0.43 0.14 -1.84", "N5 0.44 -2.28 -3.08", "F 0.62 -1.78 -0.27", "F -1.54 -1.06 -0.76", "F 1.44 -0.19 1.16", "F -1.41 1.28 -0.35", "H 1.25 -2.44 -2.46", "H -0.10 -1.58 -2.54", "Si -0.12 1.02 -3.12", "H -3.07 -0.32 -1.33", "Si 1.03 -1.41 -4.57", "H -1.55 -2.81 -1.27", "Si -0.60 -3.80 -3.06", "H -1.29 3.20 -1.09", "H -2.26 1.43 -2.31", "H 2.55 0.61 -2.40", "H 2.24 3.44 -0.94", "N 0.53 2.58 -2.96", "N 0.30 0.14 -4.55", "O -3.94 -0.14 -1.73", "O -1.46 -3.68 -1.70", "N -1.46 -3.63 -4.53", "N 0.54 -5.04 -2.97", "N -1.81 1.12 -3.16", "H 2.17 -4.00 -0.98", "N 2.72 -1.23 -4.40", "N 0.51 -2.25 -5.98", "O -1.50 3.90 -1.72", "O 2.63 -3.82 -1.81", "N 2.90 1.24 -3.12"]}, "run_times": ["the ground state of a slab in VASP, in PBEsol and then r²SCAN and then HSE06, with its answer to a field (157 atoms): 1,437 s on 16 vCPUs (Intel Xeon).", "a core hole of a slab in VASP, in PBEsol and then r²SCAN and then HSE06, 5 runs (157 atoms): 874 to 1,421 s each on 16 vCPUs (AMD EPYC, Intel Xeon).", "a core hole of a slab in VASP, in r²SCAN and then HSE06, 3 runs (157 atoms): 1,050 to 2,964 s each on 16 vCPUs (AMD EPYC, Intel Xeon)."]}